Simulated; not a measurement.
{"formula": "LiSn3Cl7", "space_group": "C222_1", "property": "Bader charges", "method": {"name": "r²SCAN+rVV10, with Bader's analysis of the density", "program": "our DFT code", "known_error": "In our tests on over 100 crystals, our DFT code's and VASP's mean charges of an element differed by 0.01 e in the median, and by about 0.3 e at most, in perchlorates, where our DFT code's match a calculation with all the electrons."}, "notes": ["Sites are numbered by element in the order of the structure's list, and are given only where an element's atoms differ by 0.05 e or more.", "A Bader charge is not an oxidation state: in a salt it's usually smaller, and in an alloy it also counts how the atoms share the space.", "Our own script averages the atoms' charges, and gives any maximum of the density on a bond between two like atoms of a non-metal or metalloid to those atoms.", "The values leave out spin–orbit coupling.", "The remaining notes are on the crystal's structure and ground state.", "The gap of a halide in r²SCAN+rVV10 is typically 25 to 35% too narrow, by our tests.", "With spin–orbit coupling a gap in r²SCAN+rVV10 is usually too narrow, so it needn't be nearer the real one than the gap without."], "values": {"mean_charges_e": {"Li": 0.91, "Sn": 1.34, "Cl": -0.71}, "charges_of_unlike_sites_e": {"Cl1": -0.75, "Cl2": -0.68, "Cl3": -0.71, "Cl4": -0.71, "Cl5": -0.68}, "mean_basin_volumes_Å3": {"Li": 3.7, "Sn": 24.5, "Cl": 32.1}}, "structure": {"cell": {"a": 9.861, "b": 13.188, "c": 9.389}, "sites": [["Li", "4a", 0.0077, 0, 0], ["Sn", "4a", 0.5733, 0, 0], ["Sn", "8c", 0.2107, 0.2048, 0.2041], ["Cl", "4b", 0, 0.0628, 0.25], ["Cl", "4b", 0, 0.3335, 0.25], ["Cl", "4b", 0, 0.6119, 0.25], ["Cl", "8c", 0.1676, 0.1404, 0.95], ["Cl", "8c", 0.2168, 0.1173, 0.5542]], "relaxed_in": "r²SCAN+rVV10", "starting_structure": "a calculated one from the Alexandria database"}, "ground_state": {"method": "r²SCAN+rVV10", "program": "our DFT code", "energy_above_hull_meV_per_atom": 65, "magnetic_order": "none"}, "run_times": {"this_property": ["Our DFT code, r²SCAN+rVV10 single point with Bader charges (22 atoms, 60 k-points): 24 s on 16 vCPUs (Intel Xeon)."]}}